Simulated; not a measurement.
{"formula": "Bi", "space_group": "R-3m", "property": "Seebeck coefficient against doping and temperature", "of": {"carriers": "electrons"}, "method": {"name": "Boltzmann equation at a constant relaxation time, on HSE06's bands with spin–orbit coupling, as our own script fitted them to its levels and r²SCAN's", "program": "The DFT code and BoltzTraP2 26.3.1", "known_error": "In our tests on five undoped semimetals at 300 K, it had the wrong sign in two, and missed the measured coefficients by 8 to 79 μV/K, while it gave another, Fe₂VAl, a false gap of about 1 eV. In later tests with the DFT code on ScAs and WSi₂, whose bands overlap by over 1 eV, it had the right signs, and missed their small coefficients by up to 7 μV/K. In our tests on 16 doped crystals with gaps under 1 eV in r²SCAN, it missed 66 measured coefficients by 20 μV/K in the median, and nine in ten by under 70."}, "notes": ["BoltzTraP2 interpolated the bands from 723 k-points that symmetry leaves distinct, and misses further points near the edges by about 3 meV.", "Each mass is that of one parabolic band with as many electrons and the same conductivity or Seebeck coefficient. Those are of the electrons alone, and count the undoped crystal's own among them.", "The values without an axis are for grains of all orientations side by side.", "While one sign of carrier conducts, the coefficient depends on how the relaxation time changes with energy, and not on its length. The second set of values has scattering in proportion to the density of states, which in doped crystals missed measurements by more, nearly always falling short, and sometimes had the wrong sign. Among undoped semimetals it had the measured sign in CoSi, NbP, NbAs, TaAs and ScAs, but on r²SCAN's bands not in Fe₂VAl.", "Doping only moves the Fermi level in the static crystal's bands, which is crude at 10²¹ per cm³. Phonon drag and polarons are left out, and whether the crystal can be so doped or so heated isn't calculated."], "caution": "Some of these results are doubtful; see the notes after them.", "structure": {"cell": {"a": 4.52, "c": 12.042}, "sites": [["Bi", "6c", 0, 0, 0.2336]], "relaxed_in": "r²SCAN+rVV10", "starting_structure": "a measured one from the Crystallography Open Database"}, "values": {"net_doping_per_cm3": [1e+18, 1e+19, 1e+20, 1e+21], "seebeck_coefficient_microvolt_per_K": {"300 K": [-77, -82, -41, -36], "600 K": [-50, -69, -84, -81], "900 K": [-25, -37, -103, -120]}, "seebeck_coefficient_with_scattering_by_density_of_states_microvolt_per_K": {"300 K": [-66, -47, 10, 17], "600 K": [-60, -52, 2, 27], "900 K": [-47, -44, -15, 26]}, "seebeck_coefficient_by_axis_microvolt_per_K": {"a": {"300 K": [-67, -81, -42, -36], "600 K": [-39, -61, -84, -80], "900 K": [-11, -24, -98, -118]}, "c": {"300 K": [-105, -82, -41, -36], "600 K": [-85, -93, -84, -82], "900 K": [-69, -78, -116, -125]}}, "conductivity_over_relaxation_time_1e18_per_ohm_m_s": {"300 K": [5.7, 8.1, 28, 120], "600 K": [10, 11, 26, 120], "900 K": [19, 19, 27, 120]}, "conductivity_over_relaxation_time_by_axis_1e18_per_ohm_m_s": {"a": {"300 K": [6.2, 8.6, 30, 130], "600 K": [12, 13, 29, 130], "900 K": [21, 22, 30, 130]}, "c": {"300 K": [4.6, 7.0, 22, 97], "600 K": [8.0, 8.9, 21, 97], "900 K": [14, 14, 21, 96]}}, "undoped_seebeck_coefficient_microvolt_per_K": {"300 K": -76, "600 K": -48, "900 K": -24}, "undoped_seebeck_coefficient_with_scattering_by_density_of_states_microvolt_per_K": {"300 K": -68, "600 K": -61, "900 K": -47}, "undoped_seebeck_coefficient_by_axis_microvolt_per_K": {"a": {"300 K": -64, "600 K": -36, "900 K": -9}, "c": {"300 K": -108, "600 K": -84, "900 K": -68}}, "undoped_conductivity_over_relaxation_time_1e18_per_ohm_m_s": {"300 K": 5.5, "600 K": 10, "900 K": 19}, "undoped_conductivity_over_relaxation_time_by_axis_1e18_per_ohm_m_s": {"a": {"300 K": 6.0, "600 K": 12, "900 K": 21}, "c": {"300 K": 4.4, "600 K": 7.9, "900 K": 14}}, "undoped_carriers_of_each_sign_per_cm3": {"300 K": 6.1e+18, "600 K": 1.9e+19, "900 K": 4.9e+19}, "fermi_level_above_the_conduction_band_bottom_eV": {"300 K": [0.05, 0.09, 0.24, 0.56], "600 K": [0.07, 0.09, 0.22, 0.53], "900 K": [0.1, 0.11, 0.19, 0.5]}, "conductivity_mass_in_electron_masses": {"300 K": [0.039, 0.046, 0.1, 0.24], "600 K": [0.066, 0.069, 0.11, 0.24], "900 K": [0.1, 0.11, 0.13, 0.24]}, "seebeck_mass_in_electron_masses": {"300 K": [0.17, 0.19, 0.3, 1.2], "600 K": [0.23, 0.24, 0.34, 1.4], "900 K": [0.35, 0.35, 0.44, 1.5]}, "highest_power_factor_over_relaxation_time_1e10_W_per_m_K2_s": {"300 K": 15, "600 K": 76, "900 K": 170}, "doping_at_that_power_factor_per_cm3": {"300 K": 1e+21, "600 K": 1e+21, "900 K": 1e+21}, "seebeck_coefficient_at_that_power_factor_microvolt_per_K": {"300 K": -36, "600 K": -81, "900 K": -120}, "overlap_of_these_bands_eV": 0.1}, "ground_state": {"method": "r²SCAN+rVV10", "program": "dft", "energy_above_hull_meV_per_atom": 0, "magnetic_order": "none"}, "notes_on_the_results": {"notes": ["The bands are r²SCAN's, corrected by a fit to HSE06's own levels at 65 k-points. Near the edges the fit misses a point that is left out of it by about 7 meV, on average.", "The bands have an overlap of 0.10 eV, against an overlap of 0.07 eV in r²SCAN with spin–orbit coupling. A narrow gap or an overlap can change much with the method, and these results with it.", "Within 0.3 eV of their bottom, the conduction bands have minima at the zone-boundary point k = (0.5, 0, 0.5) (3 valleys). Here k is in the reciprocal axes of the conventional cell. Valleys with a barrier of under 15 meV between them count as one.", "If the real crystal has a gap, even HSE06 may leave it too narrow or closed, since the structure was relaxed without one, which can move the bonds that set it.", "The undoped crystal's own electrons and holes change the coefficient by 10 μV/K or more up to 10¹⁹ per cm³ at 300 K, up to 10¹⁹ at 600 K and up to 10²⁰ at 900 K, and the second set's often at heavier doping and lower temperature too. Those values hang on the overlap, and on giving electrons and holes the same relaxation time.", "The undoped values hang on the overlap, and the coefficient above all on the assumption that electrons and holes have the same relaxation time.", "The highest power factor is sought among the dopings of 10¹⁷ to 10²¹ per cm³ that give the coefficient the carriers' own sign, and leave the Fermi level within 0.5 eV of the overlap. At 300, 600 and 900 K it is still rising at one of those limits. At 300 and 600 K its coefficient is under 100 μV/K in size, so the carriers' own conduction of heat would leave a poor thermoelectric."]}, "run_times": {"this_property": ["r²SCAN single point, 3 runs (2 atoms): from 3 s (5×5×5 k-mesh) to 13 s (15×15×15 k-mesh) on 4 vCPUs, summing to 21 s.", "r²SCAN single point with band energies, 4 runs (2 atoms, 9×9×9 k-mesh): from 5 s (bands at 87 k-points) to 11 s (bands at 1,077 k-points) on 4 vCPUs (Intel Xeon), summing to 30 s.", "r²SCAN+SOC single point with band energies, 5 runs (2 atoms, 9×9×9 k-mesh): from 9 s (bands at 4 k-points) to 16 s (bands at 65 k-points) on 4 vCPUs, summing to 66 s.", "r²SCAN+SOC single point with band energies, 3 runs (2 atoms, 9×9×9 k-mesh): from 10 s (bands at 200 k-points) to 11 s (bands at 228 k-points) on 16 vCPUs (AMD EPYC), summing to 32 s.", "Gaussian-process model of a hybrid's correction to the bands, 3 runs: 1 to 2 s each on 4 vCPUs (AMD EPYC), summing to 5 s.", "HSE06+SOC single point with band energies, 2 runs (2 atoms, 100 k-points, light settings): 19 s (bands at 20 k-points) and 24 s (bands at 28 k-points) on 16 vCPUs (AMD EPYC).", "BoltzTraP2, band interpolation and Boltzmann transport (2 atoms, 4 bands, 723 irreducible k-points): 39 s on 4 vCPUs (AMD EPYC).", "BoltzTraP2, band interpolation and search for valleys (2 atoms, 4 bands, 723 irreducible k-points): 40 s on 4 vCPUs (AMD EPYC).", "Together these used 33 vCPU-minutes."]}}